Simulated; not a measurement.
{"series": "The I2 stacking fault on (0 0 0 1) in wurtzite AlN, by free carriers", "what_changes": "the free carriers", "about": "These values are gathered from the members' own records, and the series may have further members that aren't given here. A pair of members is compared in the methods that have both. The methods disagree on it if two put it in opposite orders, each by more than any stated margin, and it's otherwise too close to tell if one is within that margin. Signs are counted likewise. A percentage is null where the mean size is within the margin. Agreement between methods doesn't show that they're right.", "quantities": [{"quantity": "the fault's energy, in mJ/m²", "methods_and_checks": [{"for": ["10×10²⁰ free electrons per cm³", "2×10²⁰ free electrons per cm³", "2×10²⁰ free holes per cm³", "10×10²⁰ free holes per cm³"], "about": "r²SCAN relaxed a member in the DFT code, with plane waves and PAW, and any other functional is a single point on that structure, scaled to its own volume but for HSE06 and TASK. The carriers have a uniform background of opposite charge in place of dopants, in the neutral crystal's lattice. The smearing weakens their binding, and a deep level can draw only on the carriers of this short cell. Against measured intrinsic, I2 and single Shockley faults in 20 semiconductors, the median error was 10% (6 mJ/m²) in r²SCAN, 11% in HSE06, 18% in PBEsol and 29% in LDA. r²SCAN missed by a factor of 1.7 to 4.6 in ZnO, where it was low, and in GaN, InN, BeO, ZnS and ZnSe, where it was high. Other stackings' energies weren't checked. The effect of strain or of carriers hasn't been checked against measurements."}, {"for": ["none"], "about": "r²SCAN relaxed a member in the DFT code, with plane waves and PAW, and any other functional is a single point on that structure, scaled to its own volume but for HSE06 and TASK. Against measured intrinsic, I2 and single Shockley faults in 20 semiconductors, the median error was 10% (6 mJ/m²) in r²SCAN, 11% in HSE06, 18% in PBEsol and 29% in LDA. r²SCAN missed by a factor of 1.7 to 4.6 in ZnO, where it was low, and in GaN, InN, BeO, ZnS and ZnSe, where it was high. Other stackings' energies weren't checked."}], "members": [{"member": "10×10²⁰ free electrons per cm³", "r2SCAN": -37.2, "HSE06": -45.1, "PBEsol": -44.3, "LDA": -79.7}, {"member": "2×10²⁰ free electrons per cm³", "r2SCAN": 157.0, "HSE06": 166.0, "PBEsol": 142.0, "LDA": 118.0}, {"member": "none", "r2SCAN": 213.0, "HSE06": 233.0, "PBEsol": 196.0, "LDA": 202.0}, {"member": "2×10²⁰ free holes per cm³", "r2SCAN": 209.0, "HSE06": 229.0, "PBEsol": 192.0, "LDA": 198.0}, {"member": "10×10²⁰ free holes per cm³", "note": "In HSE06 the DFT code warned of excitonic_instability. That is a numerical caution on a cell with little or no gap, and not a finding.", "r2SCAN": 209.0, "HSE06": 233.0, "PBEsol": 192.0, "LDA": 198.0}], "agreement": {"margin": 2.0, "all methods": {"on_each_member's_sign": {"agree": 5, "disagree": 0}, "on_each_pair's_order": {"agree": 8, "disagree": 0, "too_close_to_tell": 2}}, "HSE06 against r2SCAN": {"on_each_member's_sign": {"agree": 5, "disagree": 0}, "on_each_pair's_order": {"agree": 8, "disagree": 0, "too_close_to_tell": 2}, "mean_difference": 13.0, "mean_absolute_difference_as_percent_of_the_mean_size": 9.8, "mean_absolute_difference_in_changes_between_members_as_percent_of_their_mean_size": 13.5}, "PBEsol against r2SCAN": {"on_each_member's_sign": {"agree": 5, "disagree": 0}, "on_each_pair's_order": {"agree": 9, "disagree": 0, "too_close_to_tell": 1}, "mean_difference": -14.6, "mean_absolute_difference_as_percent_of_the_mean_size": 8.9, "mean_absolute_difference_in_changes_between_members_as_percent_of_their_mean_size": 3.9}, "LDA against r2SCAN": {"on_each_member's_sign": {"agree": 5, "disagree": 0}, "on_each_pair's_order": {"agree": 9, "disagree": 0, "too_close_to_tell": 1}, "mean_difference": -22.9, "mean_absolute_difference_as_percent_of_the_mean_size": 13.9, "mean_absolute_difference_in_changes_between_members_as_percent_of_their_mean_size": 16.5}}}]}